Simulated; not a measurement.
{"formula": "Pd2Zn13", "space_group": "C2/m", "property": "plasma frequency and Fermi velocity", "method": {"name": "r²SCAN", "program": "The DFT code and BoltzTraP2 26.3.1", "known_error": "In our tests on 28 metals, its plasma frequencies missed the measured ones by 13% in the median and were mostly too high, most of all in the magnets Fe and FeSn, at 1.7 and 2.6 times the measured."}, "notes": ["BoltzTraP2 interpolated the bands from 15190 irreducible k-points. The sums over the Fermi surface are at 300 K, without spin–orbit coupling. The plasma frequency is Drude's, unscreened. All electrons are taken to have one mean free path λ, which isn't calculated. Correlations that make electrons heavier are left out."], "structure": {"cell": {"a": 6.602, "b": 8.094, "c": 8.67, "beta": 112.22}, "sites": [["Pd", "4i", 0.2533, 0, 0.3562], ["Zn", "2a", 0, 0, 0], ["Zn", "4i", 0.1461, 0, 0.6469], ["Zn", "4i", 0.4301, 0, 0.122], ["Zn", "8j", 0.0705, 0.2865, 0.3802], ["Zn", "8j", 0.1995, 0.2639, 0.1299]], "relaxed_in": "r²SCAN", "starting_structure": "a calculated one from the Alexandria database"}, "values": {"plasma_frequency_eV": 5.79, "rms_fermi_velocity_1e5_m_per_s": 9.39, "resistivity_times_mean_free_path_1e-16_ohm_m2": 14.7, "lowest_plasma_frequency_eV": 4.69, "highest_plasma_frequency_eV": 6.62, "resistivity_times_mean_free_path_along_best_axis_1e-16_ohm_m2": 11.7, "resistivity_times_mean_free_path_along_worst_axis_1e-16_ohm_m2": 21.3}, "ground_state": {"method": "r²SCAN", "program": "dft", "energy_above_hull_meV_per_atom": 67, "magnetic_order": "none"}, "notes_on_the_results": {"notes": ["The plasma frequency is 6.62 eV along b, 5.89 at 20° from the normal to the bc plane and 4.69 at 20° from c, with a root mean square of 5.79. On their own k-mesh, these sums have 0.21 states per eV and atom at the Fermi level.", "The resistivity times λ is 11.7 × 10⁻¹⁶ Ω m² along b, 13.9 at 22° from [101] and 21.3 at 5° from [10−1], with a harmonic mean of 14.7."]}, "run_times": {"this_property": ["r²SCAN single point with band energies, 22 runs (15 atoms, 243 k-points): from 19 s (bands at 98 k-points) to 2.3 min (bands at 1,687 k-points) on 16 vCPUs, summing to 23 min.", "BoltzTraP2, band interpolation and Boltzmann transport, 4 runs (15 atoms, 5 bands): from 9 s (98 irreducible k-points) to 24 s (2,036 irreducible k-points) on 4 vCPUs (Intel Xeon), summing to 60 s.", "BoltzTraP2, band interpolation and Boltzmann transport, 2 runs (15 atoms, 5 bands): 75 s (5,414 irreducible k-points) and 12 min (15,190 irreducible k-points) on 32 vCPUs.", "Together these used 13 vCPU-hours."]}}